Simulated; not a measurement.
{"film": "phosphosilicate glass with one P to eight Si", "guest": "Mg", "method": "Plane-wave PAW DFT in our DFT code, at Γ, in fixed periodic cells with one added atom of the guest. Many starts were proposed by a learned potential, and r²SCAN found every structure here, with a cutoff of 330 eV, coarse grids and a held total spin. Energies are single points at those structures, with a free spin and the program's search for lower electronic states, in r²SCAN, r²SCAN+rVV10 and PBEsol at 570 eV, and in HSE06 and DD-PBE0 at 510 eV. (The cutoffs are smooth, and the program's warnings quote their upper ends, 10% higher.) Another method may prefer another site, spin or path than r²SCAN's. DD-PBE0 is PBE0 with 1/ε∞ of exact exchange, here 0.46. A full shell with a wide gap was tested for a magnetic state only in r²SCAN. There is no spin–orbit coupling, and no thermal or zero-point term. A cell's highest filled and lowest empty Kohn–Sham levels are given where they lie at the guest, shifted for its images, which can put them outside the gap.", "cells": "The film is modelled by 5 periodic cells, with no surface, which were chosen from 12 for a low energy and a wide gap. Each was built from chosen groups, with no dangling bond, by Wooten, Winer and Weaire's bond switching on our own rough springs, at a chosen 2.2 g/cm³, so its chemistry is assumed, and a deposited film has more defects. The learned potential PET-MAD-S 1.6 then relaxed each, with or without a brief anneal, and kept whichever of 50 or more local disturbances lowered it, and r²SCAN+rVV10 relaxed it to zero stress. This record uses 3 of them.", "check_against_measurements": "We found no measured energy of solution or charge level to check these against. Ten ions' bonds in silica, two silicate glasses and As₂Se₃ were a mean of 3.7% from those in X-ray absorption, and mostly too long, which missed our mark of 3%. The measured ions have compensating charges nearby, which these lack, and six are in a glass of another composition.", "known_errors": "Cells scatter by a median 0.14 eV, and in 10 trials another seed's first search moved the stablest energy by a mean of 0.15 eV (each about 6% of a typical one), and at worst by 0.65 eV. In cells four times as large, 9 energies at charge +1 moved by a mean of 0.02 eV (about 1%), 16 at +2 by 0.10 eV (2%), and 10 at higher charges by 0.25 eV (5%), and at worst by 0.53 eV. About a tenth of charged sites have a potential that is centred away from the guest, and can be further off. VASP's r²SCAN, at the same structures, differed from 21 energies of solution by a mean of 0.04 eV (1.5%). A search twice as hard found a site over 0.1 eV lower for 16 of 81 charges, and ended that much higher for 3. Real films have rarer and deeper sites, and other defects, than a few small cells do, and their density may differ.", "film_alone": {"atoms_in_a_cell": {"Si": 32, "P": 4, "O": 74}, "density_g_per_cm3": 2.31, "r²SCAN_permittivity_at_Γ_as_a_median_of_three_cells": {"static": 4.0, "optical": 2.19}, "gap_at_Γ_eV": {"r²SCAN": 6.0, "r²SCAN+rVV10": 5.88, "PBEsol": 5.3, "HSE06": 7.1, "DD-PBE0": 10.04}}, "definitions": "An energy of solution is that of moving one atom from its own crystal (hcp Mg, relaxed in each semilocal method on a dense mesh), or from the vacuum, to the lowest site found in a cell. Any electrons go to or from the middle of that method's gap. A real contact sets another Fermi level, and each eV higher adds the charge × 1 eV, so a negative energy needn't mean that the metal dissolves. A charge is the whole cell's, and needn't be the guest's oxidation state. Its images are corrected by Kumagai and Oba's scheme. Charges from 0 to +2 were tried. A learned potential relaxed over 100 starts in a cell, in its voids and its bonds, and at each charge r²SCAN relaxed the lowest few and some others. In cell 2 r²SCAN also started from low sites found there for Mn. In cell 3 r²SCAN also started from low sites found there for Co. The guest replaces no atom, so a slow reaction with the film could end lower. A charge has values only if r²SCAN leaves no loose electron, hole or spin in the film in at least half of the cells, though the film's own bonds may take up or give a pair of electrons. A level under 0 or over the gap lies in a band. Two of the film's atoms count as bonded up to 0.33 Å over their covalent radii's sum, unless both are Si, Ge, B or P and they share two or more N, O or C neighbours. A bond is listed as broken or made only if their distance also changes by over 0.5 Å, and a metal's contacts with metals, Si or Ge aren't listed.", "stablest_charge_at_mid-gap": {"r²SCAN": "0", "r²SCAN+rVV10": "0", "PBEsol": "0", "HSE06": "+2", "DD-PBE0": "+2"}, "its_mean_energy_of_solution_eV": {"from_its_crystal": {"r²SCAN": -1.42, "r²SCAN+rVV10": -1.52, "PBEsol": -1.26}, "from_the_free_atom": {"r²SCAN": -3.13, "r²SCAN+rVV10": -3.34, "PBEsol": -2.98, "HSE06": -2.79, "DD-PBE0": -3.66}}, "mean_charge_levels_over_the_valence_edge_eV": {"r²SCAN": {"+2/0": 2.72}, "r²SCAN+rVV10": {"+2/0": 2.71}, "PBEsol": {"+2/0": 2.4}, "HSE06": {"+2/0": 3.62}, "DD-PBE0": {"+2/0": 5.53}}, "methods_agree_on": {"the_stablest_charge": false, "the_sign_from_its_crystal": true, "the_sign_from_the_free_atom": true}, "by_charge": {"0": {"mean_from_its_crystal_eV": {"r²SCAN": -1.42, "r²SCAN+rVV10": -1.52, "PBEsol": -1.26}, "mean_from_the_free_atom_eV": {"r²SCAN": -3.13, "r²SCAN+rVV10": -3.34, "PBEsol": -2.98, "HSE06": -2.65, "DD-PBE0": -2.64}, "r²SCAN_lowest_sites": {"cell 1": {"from_its_crystal_eV": -2.02, "film's_bonds_changed": {"broken": {"P–O": 1}, "made": {"Si–O": 1}}, "neighbours_Å": "O 1.91, O 1.94, O 1.96, O 2.14, O 2.65", "guest's_Bader_charge_e": 1.78, "cell's_moment_μB": 0, "highest_filled_level": {"over_the_film's_valence_edge_eV": 1.32, "share_on_the_guest": 0.01}, "atoms_within_3.6_Å_of_the_guest_xyz": "O 0.59 -1.13 1.43; O 0.77 -1.09 -1.41; O -1.85 -0.49 -0.45; O 1.67 1.34 0.09; O -0.39 2.49 0.83; P 2.05 -1.18 1.70; Si 1.17 2.86 0.44; P -2.34 -1.35 -1.56; O 3.00 -0.59 0.67; P 0.41 -2.49 -1.88; Si 3.15 0.72 -0.63; O 0.07 -3.36 -0.50; O -1.33 -2.31 -2.22; O -2.39 1.47 2.09; Si -1.98 2.71 1.14"}, "cell 2": {"from_its_crystal_eV": -0.8, "film's_bonds_changed": {"broken": {"Si–O": 1, "P–O": 1}, "made": {"Si–O": 1}}, "neighbours_Å": "O 1.85, O 1.89, O 2.09, O 2.21, O 2.24", "guest's_Bader_charge_e": 1.78, "cell's_moment_μB": 0, "highest_filled_level": {"over_the_film's_valence_edge_eV": 1.08, "share_on_the_guest": 0.01}, "atoms_within_3.6_Å_of_the_guest_xyz": "O 1.37 0.65 1.05; O -0.47 1.68 -0.71; O -0.17 -2.02 0.52; O -1.40 -0.68 -1.57; O 1.10 -0.83 -1.77; Si -0.25 -1.55 -2.32; Si 0.20 3.04 -0.31; P 0.13 -3.26 -0.24; Si 2.72 1.23 1.60; P 2.76 -1.01 -1.82; O -0.33 -3.09 -1.73"}, "cell 3": {"from_its_crystal_eV": -1.43, "film's_bonds_changed": {"broken": {"Si–O": 2, "P–O": 2}, "made": {"Si–O": 2, "P–O": 1}}, "neighbours_Å": "O 1.92, O 1.93, O 1.98, O 2.36, O 2.41", "guest's_Bader_charge_e": 1.77, "cell's_moment_μB": 0, "highest_filled_level": {"over_the_film's_valence_edge_eV": 2.37, "share_on_the_guest": 0.0}, "atoms_within_3.6_Å_of_the_guest_xyz": "O -1.21 0.92 -1.17; O 1.08 -1.01 -1.25; O -0.80 0.66 1.69; O 1.70 1.60 0.34; O -0.24 -2.36 0.44; O 1.78 -0.36 2.04; Si 0.66 -2.49 -0.99; P -0.91 0.95 -2.68; O -2.65 -1.41 0.27; Si 2.71 0.80 1.40; P -0.78 1.95 2.40; Si 1.06 3.12 0.37; Si -1.81 -2.75 0.63; O 0.06 3.05 1.68"}}}, "+1": {"mean_from_its_crystal_eV": {"r²SCAN": -0.29, "r²SCAN+rVV10": -0.46, "PBEsol": -0.13}, "mean_from_the_free_atom_eV": {"r²SCAN": -2.0, "r²SCAN+rVV10": -2.27, "PBEsol": -1.85, "HSE06": -1.81, "DD-PBE0": -2.21}, "r²SCAN_lowest_sites": {"cell 1": {"from_its_crystal_eV": -0.32, "charge_correction_in_that_eV": 0.45, "film's_bonds_changed": {"broken": {"P–O": 1}, "made": {"Si–O": 1}}, "neighbours_Å": "O 1.92, O 1.99, O 2.08, O 2.10, O 2.37", "guest's_Bader_charge_e": 1.79, "cell's_moment_μB": 1.0, "guest's_Hirshfeld_moment_μB": 0.01, "lowest_empty_level": {"over_the_film's_valence_edge_eV": 1.68, "share_on_the_guest": 0.01}, "atoms_within_3.6_Å_of_the_guest_xyz": "O 0.62 -1.33 1.24; O -1.81 -0.63 -0.54; O 0.78 -1.22 -1.49; O 1.73 1.19 0.02; O -0.37 2.23 0.71; P 2.07 -1.34 1.60; Si 1.20 2.69 0.37; P 0.25 -2.57 -1.82; O 3.04 -0.75 0.60; P -2.38 -1.45 -1.64; Si 3.21 0.58 -0.70; O -2.37 1.30 2.01; Si -1.96 2.53 1.06; O -1.30 -2.47 -2.26"}, "cell 2": {"from_its_crystal_eV": 0.24, "charge_correction_in_that_eV": 0.42, "film's_bonds_changed": {"broken": {"Si–O": 1}, "made": {"Si–O": 2}}, "neighbours_Å": "O 1.92, O 2.11, O 2.17", "guest's_Bader_charge_e": 1.17, "cell's_moment_μB": 1.0, "guest's_Hirshfeld_moment_μB": 0.52, "highest_filled_level": {"over_the_film's_valence_edge_eV": 3.58, "share_on_the_guest": 0.53}, "atoms_within_3.6_Å_of_the_guest_xyz": "O -0.67 -1.74 0.47; O 0.15 1.30 1.65; O 1.95 -0.07 0.96; Si 1.28 0.45 2.55; O 0.71 -1.03 2.88; O 2.79 0.80 -1.38; Si 3.19 0.61 0.16; O 0.84 0.60 -3.11; Si -0.41 2.83 1.61; P -0.86 -3.06 1.10; O 2.08 -1.62 -2.14; Si 2.24 -0.08 -2.62"}, "cell 3": {"from_its_crystal_eV": -0.79, "charge_correction_in_that_eV": 0.38, "film's_bonds_changed": {"broken": {"Si–O": 2, "P–O": 2}, "made": {"Si–O": 2, "P–O": 1}}, "neighbours_Å": "O 1.96, O 1.98, O 2.01, O 2.22, O 2.29, O 2.45", "guest's_Bader_charge_e": 1.78, "cell's_moment_μB": 1.0, "guest's_Hirshfeld_moment_μB": 0.01, "highest_filled_level": {"over_the_film's_valence_edge_eV": 0.19, "share_on_the_guest": 0.0}, "lowest_empty_level": {"over_the_film's_valence_edge_eV": 2.77, "share_on_the_guest": 0.0}, "atoms_within_3.6_Å_of_the_guest_xyz": "O 0.88 -0.86 -1.53; O -0.96 0.73 1.57; O -1.32 0.90 -1.22; O -0.39 -2.18 0.20; O 1.52 1.70 0.21; O 1.65 -0.30 1.78; Si 0.49 -2.35 -1.25; Si 2.58 0.94 1.24; P -1.23 0.89 -2.71; O -2.83 -1.29 0.08; P -0.96 2.02 2.29; Si -1.95 -2.61 0.44; Si 0.88 3.23 0.25; O -0.16 3.13 1.54"}}}, "+2": {"mean_from_its_crystal_eV": {"r²SCAN": -0.86, "r²SCAN+rVV10": -1.05, "PBEsol": -0.76}, "mean_from_the_free_atom_eV": {"r²SCAN": -2.57, "r²SCAN+rVV10": -2.87, "PBEsol": -2.47, "HSE06": -2.79, "DD-PBE0": -3.66}, "r²SCAN_lowest_sites": {"cell 1": {"from_its_crystal_eV": -0.55, "charge_correction_in_that_eV": 1.68, "film's_bonds_changed": "none", "neighbours_Å": "O 1.92, O 1.96, O 2.09, O 2.15, O 2.30", "guest's_Bader_charge_e": 1.78, "cell's_moment_μB": 0, "atoms_within_3.6_Å_of_the_guest_xyz": "O -1.53 -0.10 -1.15; O 0.50 1.51 1.15; O 1.44 0.18 -1.50; O -0.51 -1.50 1.46; O 1.54 -1.70 0.12; Si 2.58 -0.77 -0.74; Si 0.53 -2.70 0.94; P -0.06 1.79 2.49; P -1.85 0.62 -2.43; O -0.73 0.55 3.07; Si -1.18 -1.00 2.87; Si 1.09 0.51 -3.09; O 3.30 0.14 0.35; O -0.50 0.95 -3.16; O -2.21 2.52 0.30"}, "cell 2": {"from_its_crystal_eV": -0.37, "charge_correction_in_that_eV": 1.61, "film's_bonds_changed": {"broken": {"Si–O": 1}, "made": {"Si–O": 2}}, "neighbours_Å": "O 1.89, O 2.02, O 2.04, O 2.19", "guest's_Bader_charge_e": 1.79, "cell's_moment_μB": 0, "atoms_within_3.6_Å_of_the_guest_xyz": "O -1.14 -1.50 0.13; O 1.68 -0.02 1.12; O -0.20 1.46 1.40; O 1.61 0.86 -1.20; Si 0.80 0.67 2.53; Si 2.64 0.82 0.10; O 0.10 -0.80 2.76; O 1.36 -1.41 -2.30; Si 1.46 0.15 -2.68; O 0.03 0.76 -3.12; P -1.37 -2.81 0.82; Si -0.93 2.95 1.44"}, "cell 3": {"from_its_crystal_eV": -1.66, "charge_correction_in_that_eV": 1.58, "film's_bonds_changed": {"broken": {"Si–O": 1}, "made": {"Si–O": 1}}, "neighbours_Å": "O 1.93, O 1.97, O 2.12, O 2.19", "guest's_Bader_charge_e": 1.8, "cell's_moment_μB": 0, "atoms_within_3.6_Å_of_the_guest_xyz": "O -1.15 -0.53 1.46; O 1.58 -0.14 1.16; O -0.37 2.08 0.09; O 1.35 0.50 -1.65; O -0.66 -0.78 -2.51; P 2.59 0.94 1.34; Si 0.49 0.27 -3.07; P -1.16 -1.46 2.62; Si 0.90 3.09 0.50; Si 3.01 0.40 -1.43; O 1.88 2.31 1.56; Si -1.90 2.76 0.26; O -2.96 1.75 -0.40; O 0.22 -2.15 2.81; O 3.40 1.11 0.02; O -1.58 -3.21 -0.05"}}}}, "doubts": ["Some of these results are doubtful; see the notes after them."], "notes_on_the_results": {"doubts": ["No lower charge than the stablest was tried.", "At charge +1 in cell 3, the program questions the state or energy in r²SCAN, r²SCAN+rVV10 and PBEsol (unconfirmed_state)."]}, "run_times": ["the guest's starting places, by geometry alone, 3 runs: 8 s each on 4 vCPUs (AMD EPYC).", "relaxations with a learned potential, and not DFT, 18 runs (111 atoms): 5 to 33 s each on one shared H100.", "relaxations at each charge, in r²SCAN at the searches' cutoff, in our DFT code, 3 runs (111 atoms): 538 to 677 s each on 8 vCPUs (AMD EPYC).", "relaxations at each charge, in r²SCAN at the searches' cutoff, in our DFT code, 9 runs (111 atoms): 18 to 583 s each on 4 vCPUs (AMD EPYC 9755, Intel Xeon).", "single points in r²SCAN, then r²SCAN+rVV10, then PBEsol, with the search for lower states, in our DFT code, 12 runs (110 to 111 atoms): 50 to 844 s each on 8 vCPUs (AMD EPYC, AMD EPYC 9755, Intel Xeon).", "single points in HSE06, then DD-PBE0, with the search for lower states, in our DFT code, 3 runs (110 atoms): 14 to 17 s each on one H200.", "relaxations of the film with the guest taken out, in r²SCAN at the searches' cutoff, in our DFT code, 4 runs (110 atoms): 109 to 927 s each on 4 vCPUs (AMD EPYC 9755, Intel Xeon).", "single points in r²SCAN, with the search for lower states, in our DFT code, 4 runs (110 atoms): 60 to 225 s each on 8 vCPUs (AMD EPYC, AMD EPYC 9755, Intel Xeon).", "single points in HSE06, then DD-PBE0, with the search for lower states, in our DFT code, 9 runs (111 atoms): 16 to 43 s each on one H100.", "the free atom in r²SCAN, in our DFT code (1 atoms): 39 s on 8 vCPUs (AMD EPYC).", "the free atom in r²SCAN+rVV10, in our DFT code (1 atoms): 51 s on 8 vCPUs (AMD EPYC).", "the free atom in PBEsol, in our DFT code (1 atoms): 7 s on 8 vCPUs (AMD EPYC).", "the free atom in HSE06, in our DFT code (1 atoms): 27 s on 8 vCPUs (AMD EPYC).", "the free atom in DD-PBE0, in our DFT code (1 atoms): 28 s on 8 vCPUs (AMD EPYC).", "the guest's own crystal, relaxed in r²SCAN, in our DFT code (2 atoms): 18 s on 8 vCPUs (AMD EPYC).", "the guest's own crystal, relaxed in r²SCAN+rVV10, in our DFT code (2 atoms): 13 s on 8 vCPUs (AMD EPYC).", "the guest's own crystal, relaxed in PBEsol, in our DFT code (2 atoms): 9 s on 8 vCPUs (AMD EPYC)."]}